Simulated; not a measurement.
{"formula": "Rb2TlPuSe4", "space_group": "P2/m", "property": "Bader charges", "method": {"name": "r²SCAN+rVV10, with Bader's analysis of the density", "program": "our DFT code", "known_error": "In our tests on over 100 crystals, our DFT code's and VASP's mean charges of an element differed by 0.01 e in the median, and by about 0.3 e at most, in perchlorates, where our DFT code's match a calculation with all the electrons."}, "notes": ["Sites are numbered by element in the order of the structure's list, and are given only where an element's atoms differ by 0.05 e or more.", "A Bader charge is not an oxidation state: in a salt it's usually smaller, and in an alloy it also counts how the atoms share the space.", "Our own script averages the atoms' charges, and gives any maximum of the density on a bond between two like atoms of a non-metal or metalloid to those atoms.", "Electrons between the atoms, as in an electride, count as an atom's unless the density has a maximum there.", "The values leave out spin–orbit coupling.", "The remaining notes are on the crystal's structure and ground state.", "A partly filled 5f shell has several states in r²SCAN, and a calculation can end in one that is up to 0.1 eV per atom above the lowest, with another gap and another ranking of the magnetic orders.", "r²SCAN puts the filled 5f levels of plutonium too high and the empty ones too low, which can close a gap, and then makes its magnetic order unreliable.", "r²SCAN+rVV10 can give a metal moments that are too large, or that the real one lacks, and can choose the wrong order."], "caution": "The crystal's structure or ground state is in some doubt; see the notes after the results.", "structure": {"cell": {"a": 7.482, "b": 4.26, "c": 8.262, "beta": 107.92}, "sites": [["Rb", "1a", 0, 0, 0], ["Rb", "1e", 0.5, 0.5, 0], ["Tl", "1f", 0, 0.5, 0.5], ["Pu", "1g", 0.5, 0, 0.5], ["Se", "2m", 0.2415, 0, 0.6958], ["Se", "2n", 0.2804, 0.5, 0.2991]], "relaxed_in": "r²SCAN+rVV10", "starting_structure": "a calculated one from the Alexandria database"}, "values": {"mean_charges_e": {"Rb": 0.79, "Tl": 0.74, "Pu": 1.81, "Se": -1.03}, "charges_of_unlike_sites_e": {"Se1": -0.94, "Se2": -1.12}, "mean_basin_volumes_Å3": {"Rb": 28.8, "Tl": 24.4, "Pu": 21.0, "Se": 36.9}}, "ground_state": {"method": "r²SCAN+rVV10", "program": "our DFT code", "energy_above_hull_meV_per_atom": 69, "magnetic_order": "ferromagnetic", "kind_of_order_is_decided_in_this_method": false}, "notes_on_the_results": {"notes": ["The remaining notes are on the crystal's structure and ground state.", "The ground state's moments on plutonium are the spins alone, without the orbital moments that spin–orbit coupling brings. The real moments on plutonium, and their order, may be quite different, or they may vanish.", "The magnetic order is undecided, since the lowest states are too close to rank with confidence.", "Spin–orbit coupling takes the ground state's density of states at the Fermi level from 0.29 to 0.53 per eV per atom. So large a change may come from a sharp peak, and is then unreliable."]}, "run_times": {"this_property": ["Our DFT code, r²SCAN+rVV10 single point with Bader charges (8 atoms, 360 k-points, spin-polarised): 2.1 min on 16 vCPUs (Intel Xeon)."]}}